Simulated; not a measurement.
{"formula": "BaCuSi2P3", "space_group": "P2_1/m", "property": "self-trapping of a carrier as a small polaron", "of": {"carrier": "hole"}, "method": {"name": "r²SCAN supercell at one k-point, searched from several distortions in PBEsol, with the carrier's self-interaction avoided by taking its energy from an orbital of the distorted, neutral cell and its forces from a run with a twentieth of it", "program": "VASP 6.6.1, with our DFT code for the permittivities", "known_error": "In 34 cases in oxides and halides, of which only three were free holes, it agreed with measurement on whether a carrier traps itself."}, "notes": ["Only a few of the crystal's bonds and sites were distorted, so a trap elsewhere isn't ruled out."], "structure": {"cell": {"a": 4.56, "b": 10.198, "c": 6.97, "beta": 109.24}, "sites": [["Ba", "2e", 0.2207, 0.25, 0.0088], ["Cu", "2e", 0.4138, 0.25, 0.5973], ["Si", "4f", 0.231, 0.559, 0.5274], ["P", "2e", 0.9147, 0.25, 0.3685], ["P", "4f", 0.3785, 0.5539, 0.2467]], "relaxed_in": "r²SCAN", "starting_structure": "a calculated one from the Open Quantum Materials Database"}, "values": {"trapping_energy_eV": 0.0}, "ground_state": {"method": "r²SCAN", "program": "our DFT code", "energy_above_hull_meV_per_atom": 8, "magnetic_order": "none"}, "notes_on_the_results": {"notes": ["The supercell has 56 atoms, and its images lie 9.5 Å apart. In that cell, at one mean-value k-point, away from Γ, VASP relaxed five starting distortions with PBEsol, in which none bound the hole, and then the likeliest of them with r²SCAN. In r²SCAN, at that k-point, the undistorted cell's highest filled orbital is 50% on P, 27% on Si, 16% on Cu and 7% on Ba, counting only what lies within spheres about the atoms.", "No self-trapped hole was found. From the likeliest starting structure it spread too far to count as localised in both functionals, even when the forces that it exerts on the atoms were artificially increased. So the trapping energy is given as 0. A large polaron, wider than the cell, isn't ruled out.", "A starting distortion around a single atom was calculated for P, Cu and Si, and for no other element. A lower state may have been missed, since the starting structures covered one of the two sites of P.", "The remaining notes are on the crystal's structure and ground state.", "At its size, the gap in r²SCAN is typically 20 to 40% too narrow, by our tests, and can be under half the real one."]}, "run_times": {"this_property": ["Our DFT code, r²SCAN single point (14 atoms, 40 k-points): 11 s on 4 vCPUs (AMD EPYC).", "Our DFT code, r²SCAN DFPT Γ-point phonons, permittivity and Born charges with their ground state (14 atoms, 90 k-points, further k-points of its own for the field's response): 2.5 min on 16 vCPUs (AMD EPYC)."]}}